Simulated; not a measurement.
{"formula": "ErCu4Au", "space_group": "F-43m", "property": "surface energy and work function", "of": {"face": "(1 1 1)", "terminations": ["3 Cu, with Au at 1.52 Å beneath it as cut", "Er, with Cu at 0.52 Å beneath it as cut"]}, "method": {"name": "r²SCAN on a slab", "program": "our DFT code", "known_error": "In our r²SCAN tests, work functions were 0.2 eV too low on average and up to 0.7 (37 faces of 16 crystals), and five elements' mean surface energies within 21% of measurement; compounds' are untested."}, "notes": ["The surface stress is rough: in our test on one face of a metal, it went from 0.8 to 1.9 N/m with the mesh and the thickness.", "The cut breaks 28.1 Er–Cu (2.91 Å), 14.0 Cu–Au (2.91 Å), 14.0 Cu–Cu (2.50 Å) and 4.7 Er–Au (3.04 Å) bonds per nm², for the two new faces together.", "The slab's two sides differ, so its energy and stress are their means, and any pair of numbers is in the order of the terminations.", "The slab is bare and stoichiometric. A learned potential (PET-OMat) chose its cut and starting positions, from which r²SCAN relaxed it, with its middle held. A reconstruction may have been missed, and no other thickness was tried.", "The values leave out spin–orbit coupling.", "The remaining notes are on the crystal's structure and ground state.", "Er is calculated as trivalent, with its 4f electrons held in the core, so their moment and levels are left out. Its PAW file is pslibrary's, regenerated with an added f projector that was set by agreement with VASP.", "The ground state's values with spin–orbit coupling are our DFT code's without it, plus the changes that VASP finds in r²SCAN, since our DFT code can't add it with our PAW files that hold 4f electrons in the core."], "structure": {"cell": {"a": 7.022}, "sites": [["Er", "4a", 0, 0, 0], ["Cu", "16e", 0.6243, 0.6243, 0.6243], ["Au", "4c", 0.25, 0.25, 0.25]], "relaxed_in": "r²SCAN", "starting_structure": "a calculated one from the Materials Project", "slab": {"atoms": 24, "thickness_A": 16.2, "surface_cell": {"a": 4.97, "b": 4.97, "gamma": 120.0}}}, "values": {"mean_surface_energy_J_per_m2": 1.57, "work_function_eV": [4.26, 3.16], "mean_tensile_surface_stress_averaged_over_directions_N_per_m": 1.7, "outer_atoms_move_out_from_slab_middle_A": [{"Cu": -0.09}, {"Er": -0.1}]}, "ground_state": {"method": "r²SCAN", "program": "our DFT code", "energy_above_hull_meV_per_atom": 0, "magnetic_order_without_4f_moments": "none"}, "notes_on_the_results": {"notes": ["Another cut of this face gives 1.55 J/m², as the mean of its two sides."]}, "run_times": {"this_property": ["The learned potential PET-OMat, first guess at the structure, which DFT may not use (6 atoms): 10 s on 4 vCPUs (AMD EPYC).", "The learned potential PET-OMat, screening and relaxations of candidate slabs, 3 runs (at most 112 atoms): from 54 s (1 face) to 2.7 min (7 faces) on 16 vCPUs (AMD EPYC), summing to 4.6 min.", "Our DFT code, r²SCAN relaxation in a fixed cell, 7 runs (cell with vacuum): from 25 s (24 atoms, 64 k-points, 4 steps) to 1.7 min (48 atoms, 32 k-points, 4 steps) on 16 vCPUs (AMD EPYC), summing to 7.0 min.", "Our DFT code, r²SCAN single point, 9 runs: from 25 s (24 atoms, 121 k-points, cell with vacuum) to 1.7 min (30 atoms, 88 k-points, cell with vacuum) on 16 vCPUs, summing to 9.3 min.", "Our DFT code, r²SCAN single point, 3 runs (6 atoms): from 89 s (1,936 k-points) to 5.0 min (2,376 k-points) on 4 vCPUs (AMD EPYC), summing to 9.1 min.", "Together these used 6.2 vCPU-hours.", "These runs were for 7 cuts of its faces together."]}}